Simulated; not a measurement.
{"formula": "C6H4N4S", "space_group": "Pbcn", "property": "orbital make-up of the electronic states", "method": {"name": "r²SCAN+rVV10, with Löwdin's projections of the states", "program": "our DFT code", "known_error": "In our tests on 61 crystals, our DFT code and VASP agreed within 0.05 eV on a centre and 1 point on a share nine times in ten, but another choice of orbitals often changes a share by 10 to 60% of itself, and typically moves a centre by 0.1 eV, or by 0.3 for an early metal's d and 0.7 for a metal's p."}, "notes": ["Our DFT code projects the states on free atoms' orbitals, made orthogonal by Löwdin's method, and our own script averages over energy, so counts and shares are approximate.", "A shell's centre is the mean energy of the middle 80% of its filled states, over all its element's atoms, and its marks are the means around their 10% and 90% points. Its count includes its share of the bonds, so a formally empty shell has one too.", "Energies are from the valence-band top, and states are counted down to −12 eV. A shell may have gaps between its marks, so its centre is a mean and needn't be a level. Weight in a distant band can pull a mark far out, and the centre too.", "The shares of the highest filled and the lowest empty state are means over any states that are degenerate with them. Those within 0.3 eV can differ, since a flatter band nearby can outweigh that state.", "The rest of the states lies in shells that aren't named, such as most elements' outer s, or in no orbital, as between the atoms.", "The remaining notes are on the crystal's structure and ground state.", "In a crystal of molecules, the gap in r²SCAN+rVV10 was typically 35 to 45% narrower than by G₀W₀ in our tests."], "caution": "Some of these results are doubtful; see the notes after them.", "structure": {"cell": {"a": 3.817, "b": 13.529, "c": 12.677}, "sites": [["C", "8d", 0.0829, 0.0691, 0.1981], ["C", "8d", 0.1496, 0.1637, 0.1616], ["C", "8d", 0.1758, 0.0145, 0.6404], ["H", "8d", 0.0742, 0.3587, 0.5251], ["H", "8d", 0.1234, 0.2369, 0.5623], ["N", "8d", 0.2001, 0.3081, 0.5707], ["N", "8d", 0.2449, 0.417, 0.0903], ["S", "4c", 0, 0.2532, 0.25]], "relaxed_in": "r²SCAN+rVV10", "starting_structure": "a measured one from the Crystallography Open Database"}, "values": {"filled_shells": {"C 2p": {"electrons_per_atom": 2.4, "centre_eV": -6.21, "lower_mark_eV": -10.6, "upper_mark_eV": -2.2}, "H 1s": {"electrons_per_atom": 0.4, "centre_eV": -8.81, "lower_mark_eV": -10.8, "upper_mark_eV": -6.2}, "N 2p": {"electrons_per_atom": 3.7, "centre_eV": -5.57, "lower_mark_eV": -9.8, "upper_mark_eV": -2.0}, "S 3p": {"electrons_per_atom": 3.6, "centre_eV": -4.51, "lower_mark_eV": -7.3, "upper_mark_eV": -2.2}}, "shares_within_0.3_eV_of_the_valence_band_top_percent": {"C 2p": 50, "N 2p": 47, "the rest": 2}, "shares_within_0.3_eV_of_the_conduction_band_bottom_percent": {"C 2p": 50, "N 2p": 25, "S 3p": 11, "H 1s": 2, "the rest": 12}, "shares_of_the_highest_filled_state_percent": {"C 2p": 50, "N 2p": 48, "the rest": 2}, "shares_of_the_lowest_empty_state_percent": {"C 2p": 50, "N 2p": 24, "S 3p": 11, "H 1s": 2, "the rest": 12}}, "ground_state": {"method": "r²SCAN+rVV10", "program": "our DFT code", "energy_above_hull_meV_per_atom": 251, "magnetic_order": "none"}, "notes_on_the_results": {"notes": ["What a shell has below the lowest energy that is counted, as in the 2s bands of N, O and F, is left out, so its count can be short. That limit may run through a band here, so the marks and centres of C 2p and H 1s may depend on it."]}, "run_times": {"this_property": ["Our DFT code, r²SCAN+rVV10 single point with density of states (60 atoms, 63 k-points, 300-point k-mesh for the density of states): 61 s on 16 vCPUs (AMD EPYC)."]}}